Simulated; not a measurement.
{"formula": "LaAg10Zn2", "space_group": "Fmmm", "property": "Bader charges", "method": {"name": "r²SCAN, with Bader's analysis of the density", "program": "our DFT code", "known_error": "In our tests on over 100 crystals, our DFT code's and VASP's mean charges of an element differed by 0.01 e in the median, and by about 0.3 e at most, in perchlorates, where our DFT code's match a calculation with all the electrons."}, "notes": ["Sites are numbered by element in the order of the structure's list, and are given only where an element's atoms differ by 0.05 e or more.", "A Bader charge is not an oxidation state: in a salt it's usually smaller, and in an alloy it also counts how the atoms share the space.", "Our own script averages the atoms' charges, and gives any maximum of the density on a bond between two like atoms of a non-metal or metalloid to those atoms.", "Electrons between the atoms, as in an electride, count as an atom's unless the density has a maximum there."], "values": {"mean_charges_e": {"La": 1.62, "Ag": -0.2, "Zn": 0.17}, "charges_of_unlike_sites_e": {"Ag1": -0.15, "Ag2": -0.27, "Ag3": -0.15}, "mean_basin_volumes_Å3": {"La": 22.8, "Ag": 18.9, "Zn": 14.1}}, "structure": {"cell": {"a": 5.358, "b": 13.32, "c": 13.475}, "sites": [["La", "4a", 0, 0, 0], ["Ag", "8e", 0.25, 0.25, 0], ["Ag", "16m", 0, 0.107, 0.3867], ["Ag", "16m", 0, 0.1726, 0.1784], ["Zn", "8d", 0.25, 0, 0.25]], "relaxed_in": "r²SCAN", "starting_structure": "a calculated one from the Alexandria database"}, "ground_state": {"method": "r²SCAN", "program": "our DFT code", "energy_above_hull_meV_per_atom": 16, "magnetic_order": "none"}, "run_times": {"this_property": ["Our DFT code, r²SCAN single point with Bader charges (13 atoms, 360 k-points): 18 s on 16 vCPUs (AMD EPYC)."]}}